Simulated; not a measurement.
{"formula": "Ce4AuN4Br3", "space_group": "Amm2", "property": "spin–orbit splittings at the band edges", "method": {"name": "r²SCAN with spin–orbit coupling", "program": "dft", "known_error": "In our tests on 11 semiconductors with no atom heavier than tellurium, r²SCAN's split-off energies were typically 5% under the measured ones (in Carrier and Wei, arXiv:cond-mat/0403409), while its gaps are usually too narrow, and its spin splittings have had only one test against measurement (Sakano et al., arXiv:1205.3005)."}, "notes": ["The bands, and so the gap, were made self-consistent with spin–orbit coupling, with no atom moved.", "Coordinates of k are in the reciprocal axes of the conventional cell.", "The remaining notes are on the crystal's structure and ground state.", "In our tests on compounds of Rh, Ir, Pd, Pt or Au with oxygen or a halogen, the gap in r²SCAN was typically 30 to 50% narrower than HSE06's, which may itself be too wide."], "caution": "Some of these results are doubtful; see the notes after them.", "values": {"r²SCAN_gap_without_the_coupling_eV": 1.3, "r²SCAN_gap_with_the_coupling_eV": 1.2, "valence_top_at": "near k = (0, 0.5, 0.42)", "conduction_bottom_at": "near k = (0.29, 0.5, 0.42)", "valence_spin_splitting_meV": 7, "valence_spin_splitting_coefficient_α_eV_Å": 0.14, "conduction_spin_splitting_meV": 14}, "structure": {"cell": {"a": 3.962, "b": 7.938, "c": 15.417}, "sites": [["Ce", "2a", 0, 0, 0], ["Ce", "2a", 0, 0, 0.4997], ["Ce", "4e", 0.5, 0.2494, 0.6463], ["Au", "2a", 0, 0, 0.7538], ["N", "2b", 0.5, 0, 0.0732], ["N", "2b", 0.5, 0, 0.5706], ["N", "4d", 0, 0.2493, 0.5718], ["Br", "2a", 0, 0, 0.2506], ["Br", "4e", 0.5, 0.2389, 0.8891]], "relaxed_in": "r²SCAN", "starting_structure": "a calculated one, made by putting other elements into a structure from the Materials Project or the Crystallography Open Database and relaxing it with the learned potential PET-OMat"}, "ground_state": {"method": "r²SCAN", "program": "dft", "energy_above_hull_meV_per_atom": 55, "magnetic_order": "none"}, "notes_on_the_results": {"notes": ["r²SCAN's gap with the coupling, 1.20 eV, is well under HSE06's with spin–orbit coupling, 2.02, which can make the spin splittings many times too large.", "Without the coupling, neither edge is a threefold level that lies clear of the other bands, so no split-off energy is given.", "Spins at the valence edge: the band's two branches lie 6.7 meV apart. The edge lies 0.034 Å⁻¹ from the zone-boundary point k = (0, 0.5, 0.5), where time reversal makes them meet, and 1.7 meV higher than the band there. Near that point they part by 2αk, with a linear coefficient α of 0.14 eV Å along [0 2 1], 0.05 along [1 0 0], and next to nothing at right angles to both. The spins mix Rashba's pattern with Dresselhaus's. Their component along any one axis makes up at most 88% of their squared length, with each direction of k weighted by its splitting squared. Rashba's pattern makes up 57% of the spins' squared length, with the same weights.", "Spins at the conduction edge: the band's two branches lie 14 meV apart. The edge is a valley away from the k-points at which time reversal makes them meet, so it has no linear coefficient."]}, "run_times": {"this_property": ["r²SCAN+SOC single point with band energies (12 atoms, 32 k-points, with a search for the band edges over many further k-points): 63 s on 16 vCPUs (Intel Xeon)."]}}